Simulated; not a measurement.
{"formula": "Sc4Mg3Ni", "space_group": "P4/mmm", "property": "Bader charges", "method": {"name": "r²SCAN, with Bader's analysis of the density", "program": "our DFT code", "known_error": "In our tests on over 100 crystals, our DFT code's and VASP's mean charges of an element differed by 0.01 e in the median, and by about 0.3 e at most, in perchlorates, where our DFT code's match a calculation with all the electrons."}, "notes": ["Sites are numbered by element in the order of the structure's list, and are given only where an element's atoms differ by 0.05 e or more.", "A Bader charge is not an oxidation state: in a salt it's usually smaller, and in an alloy it also counts how the atoms share the space.", "Our own script averages the atoms' charges, and gives any maximum of the density on a bond between two like atoms of a non-metal or metalloid to those atoms.", "Electrons between the atoms, as in an electride, count as an atom's unless the density has a maximum there."], "structure": {"cell": {"a": 3.221, "c": 16.542}, "sites": [["Sc", "2g", 0, 0, 0.1359], ["Sc", "2g", 0, 0, 0.4095], ["Mg", "1c", 0.5, 0.5, 0], ["Mg", "2h", 0.5, 0.5, 0.2698], ["Ni", "1d", 0.5, 0.5, 0.5]], "relaxed_in": "r²SCAN", "starting_structure": "a calculated one from the Alexandria database"}, "values": {"mean_charges_e": {"Sc": 1.0, "Mg": -0.52, "Ni": -2.44}, "charges_of_unlike_sites_e": {"Sc1": 0.73, "Sc2": 1.27, "Mg1": -0.7, "Mg2": -0.43}, "mean_basin_volumes_Å3": {"Sc": 16.8, "Mg": 25.3, "Ni": 28.6}}, "ground_state": {"method": "r²SCAN", "program": "our DFT code", "energy_above_hull_meV_per_atom": 23, "magnetic_order": "none"}, "run_times": {"this_property": ["Our DFT code, r²SCAN single point with Bader charges (8 atoms, 484 k-points): 18 s on 4 vCPUs (AMD EPYC)."]}}